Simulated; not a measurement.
{"material": "Hf₅Ge₃ on GaN(000-1)", "family": "contacts to nitride semiconductors", "design": {"semiconductor": "GaN", "face": "(000-1)", "contact": "Hf5Ge3"}, "name": "Hf₅Ge₃ on GaN(000-1)", "semiconductor": "GaN", "semiconductor_face": "(000-1)", "contact": "Hf5Ge3", "contact_structure": "Mn₅Si₃ type", "contact_space_group": "P6_3/mcm", "spin": "none, so any magnetic order is left out", "terminating_element": null, "segregated_element": null, "method": "Periodic cells of alternating semiconductor and contact, each with two interfaces and its own orientation of the contact, which takes the strain. The learned potential PET-MAD chose each cell's endings and arrangement. Our DFT code then relaxed all but the semiconductor's middle in r²SCAN (PAW, 480 eV). A barrier joins r²SCAN's Fermi level to the bulk's HSE06 band edges through the electrostatic potential in that middle, with spin–orbit coupling in the valence edge. It is the named face's, and the interface energy is the mean of that face's and the opposite one's. The interface energy is against the bulk semiconductor and the strained contact, whose strain energy is the learned potential's, at the chemical potentials given, which are in the middle of any range that is left free, and against the pure element for any added atoms. That with no reservoir has each cell at the potentials that favour it least, of those that the two crystals allow. A relaxation has settled once its forces are under 0.12 eV/Å and the next step promises under 0.03 eV, or once they are under 0.35 eV/Å and two steps have gained under 0.03 eV.", "check_against_measurements": {"summary": "This method failed its comparison with measurements on such contacts. Against published electron barriers of 13 contacts on GaN and AlN, it was 1.16 eV off (root mean square), though studies of n-type and p-type layers differ by more than that among themselves. Within one study, the difference between two contacts was 1.00 eV off, which is worse than the 0.42 eV of predicting none. AlGaN₂, BN, most compounds and interface energies are unchecked. That comparison came before the search was made to favour stoichiometric faces, and a rerun of most of its cases was still worse than predicting none. The calculated gaps of GaN and AlN are 3.15 and 5.61 eV, against a measured 3.43 (Liu et al., MRS Proceedings) and 6.02 (Physical Review B 82, 075208, 2010). So these values are this method's, and aren't known to be a real contact's.", "properties": {}}, "notes": ["with one cell, the barrier is that of the arrangement found, and another search could give a different one", "on this polar face the barrier is rough, as the potential's slope in the semiconductor's middle is followed in a straight line to the face", "every interface is clean and at 0 K; the search lets the outer 3 to 4 Å of each crystal mix, which for a reactive metal can take up most or all of the contact, as that may be only 11 Å thick", "the search is short and can miss the lowest arrangement, and the barriers have no image lowering or band bending", "the k-mesh is shifted to leave out the zone's centre, so states at a band's very edge aren't sampled; a negative barrier means that the Fermi level lies in the band, and its size is rough", "VASP supplied the band edges' small steps from the k-mesh to the true extrema, and the spin–orbit shift", "in choosing the cells, any more or less N than a stoichiometric face has was priced at whichever end of the semiconductor's range of chemical potentials favours it least", "the search could add or remove outer atoms, so the element that meets the contact needn't be the one that usually ends this face"], "electron_barrier_eV": 0.95, "hole_barrier_eV": 2.2, "hse06_band_gap_eV": 3.15, "interface_energy_J_per_m2": 0.98, "interface_energy_with_no_reservoir_J_per_m2": 1.23, "values_are": "means over the cells", "cells_without_a_result": 0, "barrier_standard_error_eV": 0.27, "barrier_standard_error_is": "from the 0.27 eV by which such a contact's cells usually scatter", "chemical_potentials_against_the_elements_eV": {"Ga": -0.65, "N": -0.65, "Hf": -0.59, "Ge": -0.98}, "cells": [{"contact_face": "(0001)", "contact_strains_percent": [6.0, 6.0], "area_angstrom2": 61.6, "formula": "Ga56Ge18Hf29N58", "electron_barrier_eV": 0.95, "hole_barrier_eV": 2.2, "interface_energy_J_per_m2": 0.98, "rough_electron_barrier_at_the_opposite_face_eV": 0.82, "k_mesh": [4, 4, 1], "largest_force_eV_per_angstrom": 0.092, "relaxation_settled": true, "thickest_mixed_layer_angstrom": 1.4, "contact_atoms": 47, "contact_atoms_over_3.6_angstrom_from_the_semiconductors": 26, "structure_from_the_learned_potential": {"lattice_angstrom": [[6.377, 5.523, 0.0], [-7.971, 2.761, 0.0], [0.12, 1.625, 36.919]], "species": ["Hf", "Hf", "Hf", "Ge", "Ge", "Ge", "N", "Hf", "Hf", "Ge", "Ge", "Hf", "Hf", "Hf", "Ge", "N", "Ga", "N", "N", "N", "Ga", "Ga", "Ga", "Ga", "N", "Ga", "N", "Ga", "N", "N", "Ga", "Ga", "Ga", "Ga", "Ga", "Ga", "Ga", "N", "N", "N", "N", "N", "N", "N", "Ga", "Ga", "Ga", "Ga", "Ga", "Ga", "Ga", "N", "N", "N", "N", "N", "N", "N", "Ga", "Ga", "Ga", "Ga", "Ga", "Ga", "Ga", "N", "N", "N", "N", "N", "N", "N", "Ga", "Ga", "Ga", "Ga", "Ga", "Ga", "Ga", "N", "N", "N", "N", "N", "N", "N", "Ga", "Ga", "Ga", "Ga", "Ga", "Ga", "Ga", "N", "N", "N", "N", "N", "N", "N", "Ga", "Ga", "Ga", "Ga", "Ga", "Ga", "Ga", "N", "N", "N", "N", "N", "N", "N", "Ga", "Ga", "Ga", "Ga", "Ga", "Ga", "Ga", "N", "N", "N", "N", "N", "N", "N", "Hf", "Hf", "Hf", "Hf", "Ge", "Ge", "Ge", "Hf", "Hf", "Ge", "Ge", "Hf", "Ge", "Hf", "Hf", "Hf", "Hf", "Ge", "Ge", "Ge", "Hf", "Hf", "Hf", "Hf", "Hf", "Ge", "Ge", "Hf", "Ge", "Hf", "Hf", "Hf", "Hf"], "cartesian_positions_angstrom": [[1.839, 4.762, -13.126], [-3.449, 2.448, -13.13], [-0.403, 7.31, -13.073], [4.604, 5.584, -13.093], [-1.035, 4.479, -13.062], [-5.543, 4.431, -13.053], [1.438, 6.666, -11.924], [-3.275, 5.815, -11.621], [-0.111, 2.059, -11.196], [-2.446, 3.472, -10.556], [2.202, 3.47, -10.521], [3.204, 6.064, -10.619], [0.046, 5.371, -10.555], [-5.135, 2.984, -10.589], [-1.406, 7.65, -10.42], [-1.182, 0.715, -9.953], [1.588, 6.477, -8.242], [0.012, 5.493, -7.574], [-4.797, 2.768, -7.494], [3.197, 5.543, -7.531], [-3.176, 3.658, -8.089], [3.163, 3.676, -8.096], [-1.516, 0.923, -8.014], [-1.599, 6.449, -8.06], [-3.199, 5.519, -7.5], [0.011, 3.61, -8.227], [-1.576, 2.762, -7.439], [-6.416, 3.691, -8.141], [1.584, 2.757, -7.433], [-1.569, 8.264, -7.374], [-4.791, 2.764, -5.509], [-3.192, 5.522, -5.504], [-1.586, 2.767, -5.487], [0.01, 5.508, -5.535], [0.01, -0.004, -5.447], [1.589, 2.76, -5.49], [3.185, 5.532, -5.519], [-6.369, 3.686, -4.863], [3.19, 3.691, -4.892], [-3.194, 3.681, -4.889], [-1.585, 6.422, -4.89], [-1.601, 0.92, -4.877], [0.002, 3.688, -4.876], [1.589, 6.441, -4.907], [-6.377, 3.682, -2.917], [3.188, 3.682, -2.917], [-3.188, 3.682, -2.917], [-1.594, 6.443, -2.917], [-1.594, 0.92, -2.917], [0.0, 3.682, -2.917], [1.594, 6.443, -2.917], [-4.783, 2.761, -2.277], [-3.188, 5.522, -2.277], [-1.594, 2.761, -2.277], [0.0, 5.522, -2.277], [0.0, 0.0, -2.277], [1.594, 2.761, -2.277], [3.188, 5.522, -2.277], [-4.783, 2.761, -0.32], [-3.188, 5.522, -0.32], [-1.594, 2.761, -0.32], [0.0, 5.522, -0.32], [0.0, 0.0, -0.32], [1.594, 2.761, -0.32], [3.188, 5.522, -0.32], [-6.377, 3.682, 0.32], [3.188, 3.682, 0.32], [-3.188, 3.682, 0.32], [-1.594, 6.443, 0.32], [-1.594, 0.92, 0.32], [0.0, 3.682, 0.32], [1.594, 6.443, 0.32], [-6.377, 3.682, 2.277], [3.188, 3.682, 2.277], [-3.188, 3.682, 2.277], [-1.594, 6.443, 2.277], [-1.594, 0.92, 2.277], [0.0, 3.682, 2.277], [1.594, 6.443, 2.277], [-4.783, 2.761, 2.917], [-3.188, 5.522, 2.917], [-1.594, 2.761, 2.917], [0.0, 5.522, 2.917], [0.0, 0.0, 2.917], [1.594, 2.761, 2.917], [3.188, 5.522, 2.917], [-4.782, 2.764, 4.851], [-3.191, 5.518, 4.869], [-1.583, 2.768, 4.861], [-0.001, 5.515, 4.861], [0.01, 0.004, 4.869], [1.587, 2.771, 4.861], [3.184, 5.532, 4.868], [-6.358, 3.695, 5.514], [3.18, 3.683, 5.498], [-3.189, 3.663, 5.513], [-1.589, 6.438, 5.498], [-1.59, 0.93, 5.498], [0.0, 3.684, 5.552], [1.576, 6.456, 5.513], [-1.588, 0.958, 7.433], [3.156, 3.675, 7.433], [-1.568, 6.424, 7.433], [-3.18, 3.623, 7.45], [1.536, 6.471, 7.45], [-6.326, 3.724, 7.45], [0.0, 3.686, 7.524], [-3.194, 5.49, 7.985], [3.159, 5.549, 7.986], [-7.938, 2.778, 7.985], [-1.596, 2.762, 8.187], [-0.002, 5.529, 8.186], [1.598, 2.765, 8.186], [-4.783, 2.765, 8.215], [-3.191, 5.388, 9.856], [-7.849, 2.834, 9.856], [3.068, 5.599, 9.857], [-1.543, 2.753, 10.199], [-0.036, 5.492, 10.199], [1.582, 2.818, 10.199], [-4.781, 2.767, 10.204], [-1.687, 6.497, 10.558], [3.277, 3.744, 10.56], [-1.591, 0.82, 10.561], [0.001, 3.687, 10.856], [-3.172, 3.72, 10.849], [-6.412, 3.684, 10.848], [1.614, 6.419, 10.851], [4.784, 4.606, 11.688], [-6.551, 3.516, 12.997], [1.832, 6.382, 13.001], [-3.244, 3.925, 13.0], [2.698, 3.227, 13.292], [-0.953, 6.244, 13.296], [-1.73, 1.578, 13.298], [0.004, 3.688, 13.91], [4.783, 4.606, 14.5], [0.114, 1.125, 15.699], [2.163, 5.059, 15.702], [-0.001, 6.947, 15.86], [-2.272, 4.865, 15.701], [-2.823, 2.052, 15.862], [-5.146, 4.822, 15.862], [4.783, 4.606, 17.158], [0.003, 3.684, 17.026], [-0.853, 6.145, 18.474], [-1.702, 1.72, 18.476], [2.559, 3.193, 18.48], [-6.821, 3.475, 18.481], [1.995, 6.17, 18.475], [-3.146, 4.178, 18.474], [4.783, 4.606, 19.85], [-0.002, 3.687, 19.84], [0.132, 1.079, 21.19], [2.19, 5.099, 21.177], [-0.045, 6.875, 21.173], [-2.327, 4.873, 21.176], [-2.734, 2.05, 21.174], [-5.199, 4.895, 21.185], [4.779, 4.607, 22.532], [-0.01, 3.686, 22.634]]}, "structure_relaxed_in_r2scan": {"lattice_angstrom": [[6.377, 5.523, 0.0], [-7.971, 2.761, 0.0], [0.146, 1.611, 37.106]], "species": ["Hf", "Hf", "Hf", "Ge", "Ge", "Ge", "N", "Hf", "Hf", "Ge", "Ge", "Hf", "Hf", "Hf", "Ge", "N", "Ga", "N", "N", "N", "Ga", "Ga", "Ga", "Ga", "N", "Ga", "N", "Ga", "N", "N", "Ga", "Ga", "Ga", "Ga", "Ga", "Ga", "Ga", "N", "N", "N", "N", "N", "N", "N", "Ga", "Ga", "Ga", "Ga", "Ga", "Ga", "Ga", "N", "N", "N", "N", "N", "N", "N", "Ga", "Ga", "Ga", "Ga", "Ga", "Ga", "Ga", "N", "N", "N", "N", "N", "N", "N", "Ga", "Ga", "Ga", "Ga", "Ga", "Ga", "Ga", "N", "N", "N", "N", "N", "N", "N", "Ga", "Ga", "Ga", "Ga", "Ga", "Ga", "Ga", "N", "N", "N", "N", "N", "N", "N", "Ga", "Ga", "Ga", "Ga", "Ga", "Ga", "Ga", "N", "N", "N", "N", "N", "N", "N", "Ga", "Ga", "Ga", "Ga", "Ga", "Ga", "Ga", "N", "N", "N", "N", "N", "N", "N", "Hf", "Hf", "Hf", "Hf", "Ge", "Ge", "Ge", "Hf", "Hf", "Ge", "Ge", "Hf", "Ge", "Hf", "Hf", "Hf", "Hf", "Ge", "Ge", "Ge", "Hf", "Hf", "Hf", "Hf", "Hf", "Ge", "Ge", "Hf", "Ge", "Hf", "Hf", "Hf", "Hf"], "cartesian_positions_angstrom": [[1.828, 4.746, -13.135], [-3.441, 2.475, -13.115], [-0.477, 7.316, -13.064], [4.587, 5.598, -13.126], [-1.072, 4.492, -13.082], [-5.582, 4.456, -13.09], [1.405, 6.648, -11.907], [-3.32, 5.806, -11.687], [-0.174, 2.163, -11.207], [-2.516, 3.5, -10.562], [2.198, 3.455, -10.541], [3.228, 6.053, -10.632], [-0.001, 5.379, -10.498], [-5.223, 3.013, -10.606], [-1.573, 7.608, -10.464], [-1.176, 0.79, -9.931], [1.595, 6.5, -8.256], [-0.001, 5.502, -7.592], [-4.771, 2.761, -7.44], [3.202, 5.541, -7.526], [-3.179, 3.655, -8.108], [3.141, 3.678, -8.115], [-1.509, 0.931, -7.996], [-1.612, 6.483, -8.088], [-3.206, 5.529, -7.509], [0.009, 3.595, -8.225], [-1.578, 2.766, -7.424], [-6.391, 3.679, -8.18], [1.582, 2.748, -7.426], [-1.56, 8.277, -7.364], [-4.785, 2.761, -5.502], [-3.196, 5.524, -5.522], [-1.587, 2.77, -5.487], [0.006, 5.508, -5.556], [0.016, -0.003, -5.453], [1.591, 2.755, -5.499], [3.185, 5.53, -5.532], [-6.367, 3.684, -4.846], [3.191, 3.691, -4.883], [-3.19, 3.689, -4.872], [-1.586, 6.421, -4.884], [-1.6, 0.92, -4.866], [0.005, 3.69, -4.87], [1.587, 6.433, -4.893], [-6.377, 3.682, -2.917], [3.188, 3.682, -2.917], [-3.188, 3.682, -2.917], [-1.594, 6.443, -2.917], [-1.594, 0.92, -2.917], [0.0, 3.682, -2.917], [1.594, 6.443, -2.917], [-4.783, 2.761, -2.277], [-3.188, 5.522, -2.277], [-1.594, 2.761, -2.277], [0.0, 5.522, -2.277], [0.0, 0.0, -2.277], [1.594, 2.761, -2.277], [3.188, 5.522, -2.277], [-4.783, 2.761, -0.32], [-3.188, 5.522, -0.32], [-1.594, 2.761, -0.32], [0.0, 5.522, -0.32], [0.0, 0.0, -0.32], [1.594, 2.761, -0.32], [3.188, 5.522, -0.32], [-6.377, 3.682, 0.32], [3.188, 3.682, 0.32], [-3.188, 3.682, 0.32], [-1.594, 6.443, 0.32], [-1.594, 0.92, 0.32], [0.0, 3.682, 0.32], [1.594, 6.443, 0.32], [-6.377, 3.682, 2.277], [3.188, 3.682, 2.277], [-3.188, 3.682, 2.277], [-1.594, 6.443, 2.277], [-1.594, 0.92, 2.277], [0.0, 3.682, 2.277], [1.594, 6.443, 2.277], [-4.783, 2.761, 2.917], [-3.188, 5.522, 2.917], [-1.594, 2.761, 2.917], [0.0, 5.522, 2.917], [0.0, 0.0, 2.917], [1.594, 2.761, 2.917], [3.188, 5.522, 2.917], [-4.783, 2.763, 4.854], [-3.193, 5.517, 4.873], [-1.584, 2.767, 4.869], [-0.003, 5.513, 4.869], [0.008, 0.003, 4.873], [1.585, 2.77, 4.868], [3.183, 5.531, 4.873], [-6.36, 3.692, 5.503], [3.182, 3.684, 5.492], [-3.191, 3.665, 5.504], [-1.593, 6.44, 5.492], [-1.592, 0.927, 5.492], [-0.001, 3.684, 5.548], [1.578, 6.456, 5.504], [-1.592, 0.956, 7.437], [3.156, 3.672, 7.437], [-1.569, 6.428, 7.437], [-3.188, 3.624, 7.452], [1.538, 6.476, 7.452], [-6.326, 3.718, 7.452], [-0.002, 3.685, 7.538], [-3.193, 5.494, 7.983], [3.159, 5.545, 7.983], [-7.943, 2.78, 7.982], [-1.606, 2.758, 8.162], [-0.003, 5.538, 8.162], [1.604, 2.76, 8.163], [-4.784, 2.765, 8.204], [-3.186, 5.397, 9.864], [-7.859, 2.837, 9.862], [3.071, 5.59, 9.863], [-1.545, 2.742, 10.193], [-0.048, 5.496, 10.194], [1.587, 2.822, 10.196], [-4.787, 2.768, 10.239], [-1.694, 6.509, 10.542], [3.287, 3.744, 10.547], [-1.598, 0.81, 10.54], [-0.003, 3.687, 10.744], [-3.166, 3.722, 10.837], [-6.421, 3.693, 10.839], [1.61, 6.411, 10.835], [4.784, 4.609, 11.713], [-6.487, 3.5, 12.991], [1.804, 6.466, 12.978], [-3.302, 3.869, 12.98], [2.706, 3.173, 13.427], [-0.911, 6.281, 13.425], [-1.783, 1.6, 13.429], [0.008, 3.688, 14.168], [4.784, 4.598, 14.572], [0.128, 1.112, 15.86], [2.167, 5.076, 15.858], [-0.026, 6.916, 16.0], [-2.296, 4.864, 15.862], [-2.773, 2.058, 16.0], [-5.162, 4.829, 15.988], [4.789, 4.605, 17.28], [-0.008, 3.684, 17.172], [-0.858, 6.133, 18.627], [-1.687, 1.71, 18.628], [2.551, 3.229, 18.614], [-6.822, 3.457, 18.639], [2.006, 6.206, 18.637], [-3.151, 4.187, 18.644], [4.787, 4.607, 19.978], [-0.01, 3.692, 19.982], [0.13, 1.096, 21.347], [2.187, 5.093, 21.327], [-0.051, 6.89, 21.322], [-2.313, 4.883, 21.343], [-2.74, 2.059, 21.31], [-5.185, 4.865, 21.313], [4.776, 4.605, 22.665], [-0.009, 3.695, 22.79]]}}], "notes_on_the_results": {"notes": ["the search could add or remove atoms at the chemical potentials given, as if from a reservoir, and the interface energy includes what that gained; had the two crystals been their only source, with pure elements left over, the same cells would give 1.23 J/m², or less if those elements reacted in turn"]}, "run_times": ["structure search with the learned potential PET-MAD (161 atoms): 779 s on 16 vCPUs (AMD EPYC).", "r²SCAN relaxation in our DFT code (161 atoms): 411 s on 16 vCPUs (AMD EPYC).", "r²SCAN single point in our DFT code (161 atoms): 2,318 s on 16 vCPUs (AMD EPYC)."]}